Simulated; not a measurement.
{"formula": "Ge3As4", "space_group": "P-43m", "property": "band gap under pressure", "method": {"name": "r²SCAN, from cells of slightly less and more volume with the shape and atoms relaxed, at 0 K", "program": "dft", "known_error": "In our tests of r²SCAN on nine mostly stiff crystals without moments, the gap's dE/d ln V was on average 1.0 eV from the measured one and its dE/dP 7 meV per GPa, though a soft crystal's error per GPa can be many times that."}, "caution": "The crystal's structure or ground state is in some doubt; see the notes after the results.", "values": {"gap_slope_with_pressure_meV_per_GPa": -47.9, "gap_slope_with_log_volume_eV": 2.66, "least_direct_gap_slope_with_log_volume_eV": 1.99, "hydrostatic_bulk_modulus_GPa": 55.5}, "structure": {"cell": {"a": 5.463}, "sites": [["Ge", "3c", 0, 0.5, 0.5], ["As", "4e", 0.2207, 0.2207, 0.2207]], "relaxed_in": "r²SCAN", "starting_structure": "a calculated one from the Materials Project"}, "ground_state": {"method": "r²SCAN", "program": "dft", "energy_above_hull_meV_per_atom": 56, "band_gap_eV": 0.4, "magnetic_order": "none"}, "notes_on_the_results": {"notes": ["With 1% less and more volume (steps of 0.01 in ln V), and the shape and atoms relaxed, the pressure changes by +0.56 and −0.55 GPa, which is a bulk modulus of 55.5 GPa.", "The r²SCAN gap changes by −27 meV when squeezed and by +26 meV when stretched, so dE/d ln V is 2.66 eV and dE/dP is −47.9 meV per GPa.", "The least direct gap changes by −20 meV when squeezed and by +19 meV when stretched, so its dE/d ln V is 1.99 eV and its dE/dP is −35.9 meV per GPa.", "The remaining notes are on the crystal's structure and ground state.", "In r²SCAN, a gap as narrow as this crystal's is often half the real one, or less."]}, "run_times": {"this_property": ["r²SCAN relaxation in a fixed cell, 3 runs (7 atoms, 256 k-points): from 10 s (1 step) to 14 s (3 steps) on 4 vCPUs (AMD EPYC), summing to 37 s.", "r²SCAN single point with band energies, 3 runs (7 atoms, 128 k-points, bands at 20 k-points): 9 to 10 s each on 4 vCPUs (AMD EPYC), summing to 29 s.", "Together these used 4.4 vCPU-minutes."]}}